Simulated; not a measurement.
{"formula": "CuSCN", "space_group": "R3m", "property": "point defect", "of": {"defect": "Mg on Cu's site"}, "method": {"name": "HSE06 supercell at one k-point, with the atoms held where r²SCAN left them after a search in PBEsol, and corrected for its size", "program": "VASP 6.6.1, with our DFT code for the band gap and the permittivities, and pydefect 0.10.1 for the correction", "known_error": "Twenty donors' levels were 0.13 eV from measured ones on average, but the eight deeper than 0.1 eV were 0.3 off and the worst 1.2."}, "notes": ["Charges from +1 to −1 were calculated, in a supercell of 48 atoms whose images lie 9.6 Å apart. There, at one mean-value k-point, away from Γ, VASP relaxed eleven defect structures with PBEsol, and then, with r²SCAN, the best at each charge that the defect held. A relaxation stops, often at its first step in the second functional, once it is predicted to gain under 4 meV more in the first or 8 meV in the second, and that gain is counted. One that runs out of steps may have up to 50 meV left. The size correction (after Kumagai and Oba) uses a static permittivity of 4.8 to 6.4 by axis.", "This Mg has its usual valence at a charge of +1, so at −1 the last electrons may be trapped on the host's atoms beside it, or lie in its own 3s shell. Only the nearest neighbours are listed, so longer bonds may be left out.", "The remaining notes are on the crystal's structure and ground state.", "r²SCAN puts Cu's and Ag's filled d levels too high, so such a compound's gap is typically 0.6 to 1.1 eV too narrow, and can close."], "caution": "Some of these results are doubtful; see the notes after them.", "values": {"host_band_gap_eV": 3.42, "stable_charges": [1, -1], "transition_levels": [{"charges": "+1/-1", "above_valence_band_eV": 1.47, "below_conduction_band_eV": 1.95}]}, "structure": {"cell": {"a": 3.788, "c": 16.377}, "sites": [["Cu", "3a", 0, 0, 0], ["C", "3a", 0, 0, 0.1862], ["N", "3a", 0, 0, 0.115], ["S", "3a", 0, 0, 0.2876]], "relaxed_in": "r²SCAN", "starting_structure": "a calculated one from the Materials Project"}, "ground_state": {"method": "r²SCAN", "program": "our DFT code", "energy_above_hull_meV_per_atom": 286, "magnetic_order": "none"}, "notes_on_the_results": {"notes": ["VASP then ran HSE06 on four of the defect's structures and on the perfect cell, with the atoms held. Those are the states that were stable in r²SCAN or might become so, and the hybrid hasn't tested any other charge. The valence-band top is the perfect cell's highest level, moved by r²SCAN's step from its k-point to the true top, and the gap of 3.4 eV is HSE06's by our DFT code.", "As the Fermi level rises through the gap, the defect's charge goes from +1 to −1. (+1/−1) lies 1.47 eV above the valence-band top and 1.95 eV below the conduction-band bottom. It takes more than one electron at once (negative U), and there the charge 0 lies 0.26 eV higher.", "Counting from the valence-band top, the study from r²SCAN's energies, in the same gap, has (+1/−1) at 1.32 eV.", "At a charge of +1, it has 1 N at 1.97 Å and 3 S at 2.47 Å, where Cu had 1 N at 1.88 Å and 3 S at 2.31 Å. At a charge of −1, it has 1 N at 2.17 Å, 1 C at 2.24 Å and 3 S at 2.33 to 2.61 Å, where Cu had 1 N at 1.88 Å and 3 S at 2.31 Å, and lies 0.7 Å off the site, and one C atom has moved 1.4 Å off its site.", "At a charge of −1, HSE06 leaves a force of 0.7 eV/Å, net of any in the perfect cell, on an atom, so that state might gain up to some tenths of an eV by relaxing.", "At a charge of −1 at least one starting structure didn't settle, or rearranged the whole cell, and is left out.", "HSE06 often makes so wide a gap too narrow, by a few tenths of an eV or, in the widest, by over 2 eV, so levels may lie further from one edge or both than is given, and one just inside the true gap may be missed."]}, "run_times": {"this_property": ["Our DFT code, r²SCAN single point (4 atoms, 196 k-points): 5 s on 4 vCPUs (Intel Xeon Platinum 8259CL).", "Our DFT code, HSE06 single point with band energies (4 atoms, 196 k-points, bands at 1 k-point): 9 s on 16 vCPUs (AMD EPYC).", "Our DFT code, r²SCAN single point with band energies (4 atoms, 320 k-points, bands at 4 k-points): 3 s on 4 vCPUs (Intel Xeon 6975P-C).", "Our DFT code, r²SCAN DFPT Γ-point phonons, permittivity and Born charges with their ground state (4 atoms, 196 k-points, further k-points of its own for the field's response): 38 s on 4 vCPUs (Intel Xeon Platinum 8259CL).", "pydefect, finite-size charge corrections, 18 runs: 2 to 5 s each on 4 vCPUs, summing to 50 s.", "Its runs, timed or not, include those on the perfect crystal, and the semilocal search for the defect's structures."]}}